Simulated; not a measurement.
{"formula": "Y3RhPt2Zn2In", "space_group": "Amm2", "property": "relaxed structure and formation energy", "method": {"name": "r²SCAN", "program": "our DFT code", "known_error": "On alloys and other crystals with few anions or none in our tests, it missed measured formation enthalpies by 0.05 eV per atom and volumes by 1.5% on average. Its competing phases and elements may have used any of our builds. Put on one zero, their energies agreed within 0.13 meV per atom in nine of ten, but about one magnetic run in fifty ended in another state."}, "notes": ["A learned potential took the relaxation's first steps, and DFT finished it. No distortion of lower symmetry was looked for, except any that an order of spins or orbitals brings, so the crystal may be unstable against one.", "The values with spin–orbit coupling rest on a further run, with no atom moved. All the others leave it out. In our tests on six compounds, our DFT code and VASP differed by 0.01 eV per atom on average in the coupling's effect on the formation energy.", "The hull is built from a list of measured and predicted phases of these elements, in the same method. Most of those were relaxed by a learned potential and then loosely by DFT, which in a few left the potential's cell as it was.", "In our tests the cohesive energies of 22 transition metals missed by 0.4 eV per atom on average, and a compound carries its elements' errors in proportion.", "The states at the Fermi level are averaged over about 0.1 eV.", "A label such as Y1 counts that element's sites, in the structure's order.", "Our list of phases has no other structure of this formula, so none was compared."], "structure": {"cell": {"a": 3.84, "b": 12.785, "c": 7.354}, "sites": [["Y", "2a", 0, 0, 0], ["Y", "4d", 0, 0.2078, 0.405], ["Rh", "2a", 0, 0, 0.6248], ["Pt", "4e", 0.5, 0.1666, 0.1064], ["Zn", "4e", 0.5, 0.1268, 0.7291], ["In", "2b", 0.5, 0, 0.3664]], "relaxed_in": "r²SCAN", "before_relaxation": {"source": "a calculated one from the Open Quantum Materials Database", "space_group": "Amm2", "cell": {"a": 3.864, "b": 12.873, "c": 7.396}, "sites": [["Y", "2a", 0, 0, 0], ["Y", "4d", 0, 0.2058, 0.4064], ["Rh", "2a", 0, 0, 0.6213], ["Pt", "4e", 0.5, 0.1677, 0.106], ["Zn", "4e", 0.5, 0.1275, 0.7321], ["In", "2b", 0.5, 0, 0.361]]}}, "values": {"formation_energy_eV_per_atom": -0.956, "energy_above_hull_meV_per_atom": 20, "cohesive_energy_eV_per_atom": 4.79, "band_gap_eV": 0.0, "states_at_fermi_level_per_eV_per_atom": 0.73, "unenhanced_sommerfeld_coefficient_mJ_per_K2_per_mol_of_atoms": 1.72, "density_g_per_cm3": 9.25, "volume_Å3_per_atom": 20.06, "magnetic_order": "none", "formation_energy_with_spin_orbit_eV_per_atom": -0.946, "band_gap_with_spin_orbit_eV": 0.0, "states_at_fermi_level_with_spin_orbit_per_eV_per_atom": 0.7, "dimensions_of_bonding": 3, "is_polar": true, "nearest_neighbours_Å": {"Rh–Zn": 2.63, "Rh–In": 2.7, "Y–Rh": 2.76, "Pt–Zn": 2.79, "Y–Pt": 2.91}, "neighbours": {"Y1": "1 Rh at 2.76 Å, 4 Pt at 2.97 Å, 4 Zn at 3.21 Å and 2 In at 3.31 Å", "Y2": "4 Pt (2 at 2.91 and 2 at 2.96 Å), 1 Rh at 3.11 Å, 4 Zn (2 at 3.14 and 2 at 3.23 Å) and 2 In at 3.29 Å", "Rh": "4 Zn at 2.63 Å, 2 In at 2.70 Å and 3 Y (1 at 2.76 and 2 at 3.11 Å)", "Pt": "2 Zn at 2.79 and 2.82 Å, 1 In at 2.86 Å and 6 Y (2 at 2.91, 2 at 2.96 and 2 at 2.97 Å)", "Zn": "2 Rh at 2.63 Å, 2 Pt at 2.79 and 2.82 Å, 1 In at 3.12 Å, 6 Y (2 at 3.14, 2 at 3.21 and 2 at 3.23 Å) and 1 Zn at 3.24 Å", "In": "2 Rh at 2.70 Å, 2 Pt at 2.86 Å, 2 Zn at 3.12 Å and 6 Y (4 at 3.29 and 2 at 3.31 Å)"}, "shortest_distances_of_other_pairs_Å": {"Y–Y": 3.8, "Rh–Rh": 3.84, "Pt–Pt": 3.84, "In–In": 3.84}, "lowest_mixture_of_other_formulas": [{"formula": "YPtZn", "space_group": "Pnma", "share_of_atoms": 0.444, "formation_energy_eV_per_atom": -1.04, "structure_is_by_analogy": true}, {"formula": "Y3RhPt2In3", "space_group": "P-62m", "share_of_atoms": 0.333, "formation_energy_eV_per_atom": -1.042, "structure_is_from": "OQMD"}, {"formula": "YRhZn", "space_group": "Pnma", "share_of_atoms": 0.222, "formation_energy_eV_per_atom": -0.753, "structure_is_from": "the Materials Project"}], "energy_above_that_mixture_meV_per_atom": 20}, "notes_on_the_results": {"notes": ["The formation energy is relative to hcp Y (ferromagnetic in r²SCAN, unlike the real metal; the moments lower that metal by about 40 meV per Y atom), fcc Rh, fcc Pt, hcp Zn and tetragonal In.", "No lower state came from starting with parallel spins."]}, "run_times": {"relaxation_and_ground_state": ["The learned potential PET-MAD, first guess at the structure, which DFT may not use (9 atoms): 10 s on 4 vCPUs (Intel Xeon).", "Our DFT code, r²SCAN single point, 5 runs (9 atoms): from 15 s (180 k-points, light settings) to 33 s (540 k-points) on 4 vCPUs (AMD EPYC), summing to 2.0 min.", "Our DFT code, r²SCAN relaxation (9 atoms, 210 k-points, 6 steps): 18 s on 16 vCPUs (AMD EPYC).", "Our DFT code, r²SCAN single point with band energies (9 atoms, 240 k-points, bands at 226 k-points): 13 s on 16 vCPUs (AMD EPYC).", "Our DFT code, r²SCAN single point with density of states (9 atoms, 128 k-points, 1,024-point k-mesh for the density of states): 11 s on 16 vCPUs (AMD EPYC).", "Our DFT code, r²SCAN+SOC single point with density of states (9 atoms, 128 k-points, 1,024-point k-mesh for the density of states): 37 s on 16 vCPUs (AMD EPYC).", "Together these used 30 vCPU-minutes."]}}